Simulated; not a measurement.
{"formula": "Hf2CoAl3", "space_group": "P6_3/mmc", "property": "relaxed structure and formation energy", "method": {"name": "r²SCAN", "program": "dft", "known_error": "On magnetic metals in our tests, it missed measured formation enthalpies by 0.08 eV per atom and volumes by 2% on average. Its competing phases and elements may have used any of our builds. Put on one zero, their energies agreed within 0.13 meV per atom in nine of ten, but about one magnetic run in fifty ended in another state."}, "notes": ["A learned potential took the relaxation's first steps, and DFT finished it. No distortion of lower symmetry was looked for, except any that an order of spins or orbitals brings, so the crystal may be unstable against one.", "The values with spin–orbit coupling rest on a further run, with no atom moved and the spins started along c. All the others leave it out.", "The hull is built from a list of measured and predicted phases of these elements, in the same method. Most of those were relaxed by a learned potential and then loosely by DFT, which in a few left the potential's cell as it was.", "In our tests the cohesive energies of 22 transition metals missed by 0.4 eV per atom on average, and a compound carries its elements' errors in proportion.", "The states at the Fermi level are averaged over about 0.1 eV.", "The formation energy is relative to hcp Hf, ferromagnetic fcc Co (lower in r²SCAN than its usual form) and fcc Al.", "Our list of phases has no other structure of this formula, so none was compared.", "The relaxed crystal is itself among the listed phases, one from the Materials Project.", "r²SCAN puts the magnetic metals Cr, Fe and Co too low in energy beside many of their compounds, so one that has been made can seem unstable, most of all where that element is among its competing phases. In our tests, the formation energies of CoSb, Co₂P, Zr₂Co, HfCo₂, FeGe, FeSi and Cr₃Si lay about 0.1 to 0.2 eV per atom above measured ones, but those of Pt's alloys with Cr or Fe (CrPt₃, FePt, FePt₃ and Fe₃Pt) lay about as far below.", "r²SCAN can give a metal moments that are too large, or that the real one lacks, and can choose the wrong order."], "structure": {"cell": {"a": 5.2, "c": 8.257}, "sites": [["Hf", "4f", "1/3", "2/3", 0.0607], ["Co", "2a", 0, 0, 0], ["Al", "6h", 0.8338, 0.6676, 0.25]], "relaxed_in": "r²SCAN", "before_relaxation": {"source": "a calculated one from the Materials Project", "space_group": "P6_3/mmc", "cell": {"a": 5.229, "c": 8.232}, "sites": [["Hf", "4f", "1/3", "2/3", 0.0607], ["Co", "2a", 0, 0, 0], ["Al", "6h", 0.8342, 0.6684, 0.25]]}}, "values": {"formation_energy_eV_per_atom": -0.521, "energy_above_hull_meV_per_atom": 0, "cohesive_energy_eV_per_atom": 5.23, "band_gap_eV": 0.0, "states_at_fermi_level_per_eV_per_atom": 0.5, "unenhanced_sommerfeld_coefficient_mJ_per_K2_per_mol_of_atoms": 1.17, "density_g_per_cm3": 8.53, "volume_Å3_per_atom": 16.11, "magnetic_order": "ferromagnetic", "kind_of_order_is_decided_in_this_method": true, "net_moment_μB_per_formula_unit": 1.71, "formation_energy_with_spin_orbit_eV_per_atom": -0.524, "band_gap_with_spin_orbit_eV": 0.0, "states_at_fermi_level_with_spin_orbit_per_eV_per_atom": 0.51, "dimensions_of_bonding": 3, "is_polar": false, "nearest_neighbours_Å": {"Co–Al": 2.55, "Hf–Al": 2.97}, "neighbours": {"Hf": "9 Al (3 at 2.97 and 6 at 3.03 Å), 3 Co at 3.04 Å and 4 Hf (1 at 3.13 and 3 at 3.16 Å)", "Co": "6 Al at 2.55 Å and 6 Hf at 3.04 Å [icosahedron]", "Al": "2 Co at 2.55 Å, 4 Al (2 at 2.59 and 2 at 2.61 Å) and 6 Hf (2 at 2.97 and 4 at 3.03 Å) [icosahedron]"}, "lowest_mixture_of_other_formulas": [{"formula": "HfAl2", "space_group": "P6_3/mmc", "share_of_atoms": 0.45, "formation_energy_eV_per_atom": -0.512, "structure_is_from": "the Materials Project"}, {"formula": "Co2HfAl", "space_group": "Fm-3m", "share_of_atoms": 0.333, "formation_energy_eV_per_atom": -0.554, "structure_is_from": "the Materials Project"}, {"formula": "Hf6Al7", "space_group": "R-3m", "share_of_atoms": 0.217, "formation_energy_eV_per_atom": -0.489, "structure_is_from": "Alexandria"}], "energy_above_that_mixture_meV_per_atom": 0}, "run_times": {"relaxation_and_ground_state": ["The learned potential PET-OMat, first guess at the structure, which DFT may not use (12 atoms): 8 s on 4 vCPUs (AMD EPYC).", "r²SCAN single point, 4 runs (12 atoms): from 8 s (320 k-points, light settings) to 22 s (384 k-points, spin-polarised, light settings) on 4 vCPUs (AMD EPYC), summing to 59 s.", "r²SCAN single point, 9 runs (spin-polarised): from 10 s (12 atoms, 8×8×8 k-mesh, light settings) to 33 s (24 atoms, 300 k-points) on 16 vCPUs (AMD EPYC), summing to 3.0 min.", "r²SCAN relaxation, 3 runs (spin-polarised): from 16 s (12 atoms, 245 k-points, 5 steps) to 28 s (24 atoms, 147 k-points, 4 steps) on 16 vCPUs (AMD EPYC), summing to 68 s.", "r²SCAN single point with band energies (12 atoms, 600 k-points, bands at 125 k-points, spin-polarised): 24 s on 16 vCPUs (AMD EPYC).", "r²SCAN single point with density of states (12 atoms, 144 k-points, 1,152-point k-mesh for the density of states, spin-polarised): 15 s on 16 vCPUs (AMD EPYC).", "r²SCAN+SOC single point with density of states (12 atoms, 144 k-points, 1,152-point k-mesh for the density of states): 40 s on 16 vCPUs (AMD EPYC).", "Together these used 92 vCPU-minutes."]}}